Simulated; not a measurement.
{"formula": "LaPd3", "space_group": "Pm-3m", "property": "relaxed structure and ground state", "method": {"name": "r²SCAN+D3", "program": "dft", "in_general": "The crystal is relaxed with density functional theory in a plane-wave PAW code, using r²SCAN+D3, with spin. That is r²SCAN, a meta-GGA functional, with the D3(BJ) correction for dispersion forces. DFT starts from a learned potential's guess (PET-MAD or PET-OMat) where that lies near the starting structure, and from the starting structure too where the guess goes far. A few collinear magnetic orders are tried wherever a moment survives, and the relaxation keeps the starting symmetry unless such an order lowers it. All this is at 0 K, for perfectly ordered crystals, without zero-point energy, spin–orbit coupling or a Hubbard U. D3 adds an attraction between pairs of atoms, whose strength goes by their elements and their numbers of neighbours. It is used with Becke–Johnson damping and without its three-body term. D4 has one, but its pair terms differ too, since they depend on charges and have other fitted numbers. In the binding between layers, chains or molecules, that difference outweighed the triples in about half of 38 crystals that we compared. For some elements the pairs' strength can change abruptly with the number of neighbours, which put steps of up to 75 meV per atom in the energies of their measured crystals as we scaled the cells. Such steps turned up with Cr, Mn, Fe, Co, Ni, Ge, Mo, Tc, Ru, Pd, In, Sn, W, Re, Tl and Pb, though seldom with some of them."}, "notes": ["The dispersion term of r²SCAN+D3 can change abruptly with an atom's number of neighbours. As we scaled measured crystals' cells, this put steps of up to 2 meV per atom in the energies of some with Pd. We didn't check this crystal or its elements' references for such a step. One could make its cell and energy wrong."], "structure": {"cell": {"a": 4.172}, "sites": [["La", "1a", 0, 0, 0], ["Pd", "3c", 0, 0.5, 0.5]], "relaxed_in": "r²SCAN+D3", "starting_structure": "a measured one from the Crystallography Open Database", "before_relaxation": {"space_group": "Pm-3m", "cell": {"a": 4.228}, "sites": [["La", "1a", 0, 0, 0], ["Pd", "3c", 0, 0.5, 0.5]]}}, "values": {"volume_Å3_per_atom": 18.15, "density_g_per_cm3": 10.48, "formation_energy_eV_per_atom": -0.824, "band_gap_eV": 0.0, "magnetic_order": "none"}, "measured": ["Measured at an unlisted temperature: a = 4.228 Å (Croft and Levine, Journal of Applied Physics 53, 2122, 1982; COD 1523422). The relaxed volume is 3.9% smaller."], "notes_on_the_results": {"notes": ["Relaxed LaPd₃: space group Pm-3m, 4 atoms in the primitive cell, 18.15 Å³ per atom, 10.48 g/cm³", "Neighbours: La has 12 Pd at 2.95 Å [cuboctahedron]. Pd has 4 La at 2.95 Å and 8 Pd at 2.95 Å [cuboctahedron].", "Formation energy: −0.824 eV per atom, from double hcp La (space group P6_3/mmc) and fcc Pd (space group Fm-3m, ferromagnetic in r²SCAN+D3, unlike the real metal; the moments lower it by about 10 meV per atom).", "Magnetism: no moments. No lower state came from starting with parallel spins.", "Band gap (r²SCAN+D3): none, so it is a metal. The density of states at the Fermi level, averaged over about 0.1 eV, is 0.22 per eV per atom."]}, "run_times": {"this_calculation": ["r²SCAN+D3 single point, 4 runs (4 atoms): from 4 s (500 k-points, light settings) to 5 s (500 k-points, spin-polarised, light settings) on 4 vCPUs (AMD EPYC), summing to 18 s.", "r²SCAN+D3 relaxation, 2 runs (4 atoms): 5 s (500 k-points, 5 steps) and 11 s (2,916 k-points, 4 steps) on 4 vCPUs (AMD EPYC).", "r²SCAN+D3 single point with band energies (4 atoms, 686 k-points, bands at 118 k-points): 6 s on 4 vCPUs (AMD EPYC).", "s-dftd3, D3 dispersion energies at several volumes (4 atoms): 1 s on 4 vCPUs (AMD EPYC).", "Together these used 2.7 vCPU-minutes."]}}